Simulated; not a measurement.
{"formula": "Hf4ZrCu", "space_group": "P4/mmm", "property": "Bader charges", "method": {"name": "r²SCAN, with Bader's analysis of the density", "program": "our DFT code", "known_error": "In our tests on over 100 crystals, our DFT code's and VASP's mean charges of an element differed by 0.01 e in the median, and by about 0.3 e at most, in perchlorates, where our DFT code's match a calculation with all the electrons."}, "notes": ["Sites are numbered by element in the order of the structure's list, and are given only where an element's atoms differ by 0.05 e or more.", "A Bader charge is not an oxidation state: in a salt it's usually smaller, and in an alloy it also counts how the atoms share the space.", "Our own script averages the atoms' charges, and gives any maximum of the density on a bond between two like atoms of a non-metal or metalloid to those atoms.", "Electrons between the atoms, as in an electride, count as an atom's unless the density has a maximum there.", "The values leave out spin–orbit coupling."], "values": {"mean_charges_e": {"Hf": 0.34, "Zr": 0.14, "Cu": -1.25}, "charges_of_unlike_sites_e": {"Hf1": 0.59, "Hf2": 0.1}, "mean_basin_volumes_Å3": {"Hf": 20.4, "Zr": 22.4, "Cu": 18.9}, "electrons_outside_the_atoms_per_formula_unit": 0.26}, "structure": {"cell": {"a": 3.151, "c": 12.472}, "sites": [["Hf", "2g", 0, 0, 0.3607], ["Hf", "2h", 0.5, 0.5, 0.189], ["Zr", "1a", 0, 0, 0], ["Cu", "1d", 0.5, 0.5, 0.5]], "relaxed_in": "r²SCAN", "starting_structure": "a calculated one from the Alexandria database"}, "ground_state": {"method": "r²SCAN", "program": "our DFT code", "energy_above_hull_meV_per_atom": 51, "magnetic_order": "none"}, "notes_on_the_results": {"notes": ["The density has maxima away from the nuclei, whose 0.26 electrons per formula unit belong to no atom."]}, "run_times": {"this_property": ["Our DFT code, r²SCAN single point with Bader charges (6 atoms, 726 k-points): 50 s on 4 vCPUs (AMD EPYC)."]}}